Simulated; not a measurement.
{"formula": "Lu2BiO2", "space_group": "I4/mmm", "property": "surface energy and work function", "of": {"face": "(1 0 3)", "termination": "O, with Lu2Bi at 0.72 Å beneath it as cut"}, "method": {"name": "r²SCAN on a slab", "program": "dft", "known_error": "In our r²SCAN tests, work functions were 0.2 eV too low on average and up to 0.7 (37 faces of 16 crystals), and five elements' mean surface energies within 21% of measurement; compounds' are untested."}, "notes": ["The surface stress is rough: in our test on one face of a metal, it went from 0.8 to 1.9 N/m with the mesh and the thickness.", "The cut breaks 12.1 Lu–Bi (3.49 Å), 6.1 Lu–Lu (3.44 Å) and 6.1 Lu–O (2.18 Å) bonds per nm², for the two new faces together.", "The slab is bare and stoichiometric. A learned potential (PET-OMat) chose its cut and starting positions, from which r²SCAN relaxed it. A reconstruction may have been missed, and no other thickness was tried.", "The values leave out spin–orbit coupling."], "values": {"surface_energy_J_per_m2": 0.89, "work_function_eV": 3.7, "tensile_surface_stress_averaged_over_directions_N_per_m": 2.0, "outer_atoms_move_out_from_slab_middle_A": {"O": 0.04}}, "structure": {"cell": {"a": 3.791, "c": 13.222}, "sites": [["Lu", "4e", 0, 0, 0.3313], ["Bi", "2a", 0, 0, 0], ["O", "4d", 0, 0.5, 0.25]], "relaxed_in": "r²SCAN", "starting_structure": "a guess, made by putting other elements into another crystal's structure, and relaxing or resizing it with learned potentials", "slab": {"atoms": 25, "thickness_A": 14.4, "surface_cell": {"a": 3.79, "b": 8.92, "gamma": 102.3}}}, "ground_state": {"method": "r²SCAN", "program": "dft", "energy_above_hull_meV_per_atom": 0, "magnetic_order": "none"}, "run_times": {"this_property": ["The learned potential PET-OMat, first guess at the structure, which DFT may not use (5 atoms): 10 s on 4 vCPUs (AMD EPYC).", "The learned potential PET-OMat, screening and relaxations of candidate slabs, 3 runs (at most 112 atoms): from 27 s (1 face) to 2.7 min (12 faces) on 16 vCPUs, summing to 3.6 min.", "r²SCAN relaxation in a fixed cell, 5 runs (cell with vacuum): from 27 s (20 atoms, 50 k-points, 7 steps) to 92 s (40 atoms, 30 k-points, 6 steps) on 16 vCPUs (AMD EPYC), summing to 4.7 min.", "r²SCAN single point, 8 runs: from 16 s (10 atoms, 1,210 k-points) to 98 s (40 atoms, 64 k-points, cell with vacuum) on 16 vCPUs (AMD EPYC), summing to 6.4 min.", "r²SCAN single point, 2 runs (5 atoms): 70 s (2,415 k-points) and 84 s (2,160 k-points) on 4 vCPUs (AMD EPYC).", "Together these used 4.1 vCPU-hours.", "These runs were for 5 cuts of its faces together."]}}